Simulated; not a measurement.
{"step": "Ta(NH2)Cp(CO)3* → Ta(NH2)Cp(CO)2* + CO*", "abbreviations": {"Cp": "cyclopentadienyl, C5H5"}, "face": "ε-TaN(10-11)", "about": "Part of a network of reactions for the thermal atomic layer deposition of TaN on itself. The slab was cut from the crystal at rev-vdW-DF2's lattice (a = 5.210, c = 2.913 Å), and is 9.2 Å thick, with its lowest 58% of atoms held and N outermost. In rev-vdW-DF2 it had the lowest surface energy of 12 endings with the film's own formula, of 4 low-index faces that aren't polar, each in its smallest cell. In rev-vdW-DF2's tests of this slab with Cl, CO and an adatom, a finer k-mesh than the energies' moved an energy of adsorption by up to 0.02 eV (0.7%), a wider cell (where the site was the same) by 0.006 eV (0.3%), and more held layers by 0.03 eV (1.1%), where the percentages are of those energies' mean size. Vibrations are taken on a rigid slab, so by the reduced mass the stretch of a bond to one of its N, other than H's, can be a quarter or more too low. The film is taken to be this form of the crystal, though it may grow in another, or be amorphous.", "method": "Plane-wave PAW DFT in our DFT code. rev-vdW-DF2 made the structures and vibrations, from starts that learned potentials proposed, and r²SCAN+rVV10, optB88-vdW and RPBE are single points on those structures. optB88-vdW is close kin to rev-vdW-DF2, so their agreement shows little, and RPBE has no dispersion, so it binds large fragments too weakly. A star marks what is adsorbed. Each fragment is alone in its cell on a clean face, where a film that grows is crowded and rough. Energies are electronic, with no zero-point energy unless they say so. The slab is Ta84N84, with its lowest 98 atoms held, in a cell of 1.96 nm² by 27.5 Å, with a dipole correction. Its k-mesh is 2×2 shifted for structures and 2×2 shifted for energies, which are extrapolated from a Gaussian smearing of 0.2 eV. Each energy had a search for lower electronic states. rev-vdW-DF2's also tested for a magnet, and the other methods have spin only where it found one. Wavenumbers are with the slab held still, so by the reduced mass the stretch of a bond to one of its atoms is too low, by up to about half where that atom is much the lighter. Reactants and products are each at their lowest found, and apart, from runs that aren't among those timed here. Atoms count as bonded within 1.22 times the sum of their covalent radii plus 0.1 Å, and hollows of different stacking aren't told apart.", "search": "The learned potential PET-MAD began 18 scans and 40 guesses with the bonds half made, and refined the lowest, which it also tried at 24 other places. Another learned potential climbed from 32 copies of the lowest tops. DFT tried 2 of the lowest paths, and a lower one may exist. Moves between sites and conformers are taken to be faster than the step. One calculator jumped between all these structures, which is the likely cause of any warning on its trajectory's energy.", "known_errors": ["Against 15 barriers of small molecules on Ru, Rh, Ir and NiAl, derived from measurements (three are those of functionals that match molecular beams, one of them RPBE), the mean absolute error was 0.41 eV (46% of the mean size) in rev-vdW-DF2, 0.50 (55%) in r²SCAN+rVV10, 0.35 (39%) in optB88-vdW and 0.16 (18%) in RPBE. On average rev-vdW-DF2 put the 7 from the gas 0.56 eV (77%) too low, the 5 splittings on the surface 0.29 eV (31%) too low and the 3 recombinations 0.28 eV (22%) too high. In rev-vdW-DF2, 29 differences between them of over 0.2 eV (0.87 on average) were 58% off, and 86% had the right sign. So rev-vdW-DF2 missed our pass mark (0.2 eV and 25%, with differences under 50% off and 85% right in sign). RPBE met it. Trends between faces are barely tested. No measured case had a halogen, a precursor or a large ligand, or was on Mo or a silicide.", "In all 26 whole reactions that were checked against tabulated enthalpies (of metal halides, carbonyls and RuO₄), all four methods put the way from the gaseous precursor to the film too far uphill, by a mean 1.6 to 1.9 eV a molecule (47% to 57% of the mean size). Their spread doesn't show this error, and how it's shared among the steps is unknown.", "A random 162 steps were searched again on PET-MAD alone, about three times as hard and from another seed. In rev-vdW-DF2 its top was over 0.1 eV lower (about 14% of a typical barrier) in 24, and that much higher in 11. Only 10 of the lower ones were converged saddles that lead to the products, and those were at most 0.5 eV lower.", "As a test of the program alone, VASP made r²SCAN+rVV10 single points on the same structures for 1099 steps of smaller fragments without spin. Its barriers differed from our DFT code's by a mean 0.004 eV (0.6% of their mean size), and by at most 0.03."], "outcome": "In DFT a rough band between a minimum of the reactants and one of the products showed no saddle above both, so the top is the highest minimum on it.", "top_above_the_reactants_eV": {"rev-vdW-DF2": 0.2, "r²SCAN+rVV10": 0.14, "optB88-vdW": 0.14, "RPBE": 0.05, "range": "0.15 eV, 113% of their mean size (0.06 eV without RPBE)"}, "reaction_energy_eV": {"rev-vdW-DF2": -1.31, "r²SCAN+rVV10": -1.4, "optB88-vdW": -1.41, "RPBE": -1.45, "range": "0.14 eV, 10% of their mean size (0.10 eV without RPBE)", "signs": "agree"}, "rates": {"about": "By transition-state theory, at kT/h over the highest in free energy of the top and the two sides, with no tunnelling, diffusion or count of equivalent paths. Where two fragments meet, a constant is per site, and is to be multiplied by both coverages. The adsorbate's atoms vibrate harmonically on a rigid slab, with imaginary modes and those under 50 cm⁻¹ raised to that, which understates the entropy of what is loosely bound.", "°C": [200, 300, 400], "forward": {"rev-vdW-DF2_zero_point_change_to_the_top_eV": -0.04, "rev-vdW-DF2_prefactor_over_the_top_at_300_°C_per_s": "1.0e+14", "log10_rate_constant_per_s": {"rev-vdW-DF2": [12.2, 12.6, 12.9], "r²SCAN+rVV10": [12.9, 13.1, 13.1], "optB88-vdW": [12.8, 13.1, 13.1], "RPBE": [13.0, 13.1, 13.1], "range": [0.8, 0.5, 0.2], "range_without_RPBE": [0.7, 0.5, 0.2]}}, "backward": {"rev-vdW-DF2_zero_point_change_to_the_top_eV": -0.01, "rev-vdW-DF2_prefactor_over_the_top_at_300_°C_per_s": "2.0e+13", "log10_rate_constant_per_s": {"rev-vdW-DF2": [-2.8, 0.0, 2.1], "r²SCAN+rVV10": [-3.1, -0.2, 1.7], "optB88-vdW": [-3.3, -0.4, 1.5], "RPBE": [-3.6, -0.8, 1.2], "range": [0.8, 0.8, 0.9], "range_without_RPBE": [0.5, 0.4, 0.6]}}}, "in_rev-vdW-DF2": {"apart": {"Ta(NH2)Cp(CO)3*": "Ta to 1 N and 3 Ta; C to 1 N and 1 Ta; O to 1 Ta (×2); C to 3 Ta (×2); O to 2 Ta; N to 1 Ta", "Ta(NH2)Cp(CO)2*": "Ta to 2 N and 3 Ta; C to 2 Ta (×2); O to 1 Ta; O to 2 Ta; N to 1 Ta", "CO*": "C to 3 Ta; O to 2 Ta"}, "along_the_path": {"before": {"eV_against_the_top_on_the_structures_mesh": -0.07, "parting_Ta1–C16_Å": 2.68, "bonded": "Ta to 1 N and 3 Ta; C to 1 N and 1 Ta; O to 1 Ta (×2); C to 2 Ta; C to 3 Ta; O to 2 Ta; N to 1 Ta"}, "top": {"eV_against_the_top_on_the_structures_mesh": 0.0, "parting_Ta1–C16_Å": 3.36, "bonded": "Ta to 2 N and 3 Ta; C to 1 N and 1 Ta; O to 1 Ta (×2); C to 2 Ta; C to 3 Ta; O to 2 Ta; N to 1 Ta"}, "after": {"eV_against_the_top_on_the_structures_mesh": 0.0, "parting_Ta1–C16_Å": 3.36, "bonded": "Ta to 2 N and 3 Ta; C to 1 N and 1 Ta; O to 1 Ta (×2); C to 2 Ta; C to 3 Ta; O to 2 Ta; N to 1 Ta"}}, "at_the_top": {"bonds_to_the_slab_Å": {"Ta1–N(s)": [2.42, 2.44], "Ta1–Ta(s)": [3.11, 3.31, 3.48], "C12–N(s)": [1.44], "C12–Ta(s)": [2.58], "O13–Ta(s)": [2.19], "C14–Ta(s)": [2.25, 2.27], "O15–Ta(s)": [2.05], "C16–Ta(s)": [2.18, 2.21, 2.38], "O17–Ta(s)": [2.15, 2.19], "N18–Ta(s)": [2.14]}, "own_bonds_Å": {"Ta1–C2": 2.39, "Ta1–C4": 2.39, "C2–C4": 1.43, "Ta1–C6": 2.41, "C4–C6": 1.42, "Ta1–C8": 2.42, "C6–C8": 1.42, "Ta1–C10": 2.42, "C2–C10": 1.43, "C8–C10": 1.42, "Ta1–C12": 2.08, "C12–O13": 1.28, "Ta1–C14": 2.08, "C14–O15": 1.34, "C16–O17": 1.43, "Ta1–N18": 2.43}, "bader_charge_e": -2.32, "bader_charges_e": {"Ta1": 1.94, "C2": -0.16, "C4": -0.13, "C6": -0.11, "C8": -0.14, "C10": -0.14, "C12": 0.78, "O13": -1.16, "C14": -0.25, "O15": -1.11, "C16": -0.47, "O17": -1.12, "N18": -1.3}, "work_function_eV": {"clean": 4.27, "with_it": 3.94}, "d_band_centre_of_the_bonded_atoms_when_clean_eV": 0.89, "largest_move_of_a_slab_atom_Å": 0.3, "wavenumbers_cm-1": "28i 44 67 85 113 142 164 193 196 240 278 305 312 326 355 365 372 397 406 454 470 477 520 534 542 584 589 598 606 606 687 761 808 817 831 833 856 860 899 941 1002 1009 1054 1059 1122 1135 1247 1358 1364 1372 1422 1425 1496 3131 3144 3155 3158 3171 3171 3413", "structure_Å": "Ta1 0.00 0.00 1.53; C2 0.52 -0.10 3.86; H3 1.38 -0.67 4.19; C4 -0.81 -0.61 3.69; H5 -1.12 -1.64 3.85; C6 -1.63 0.46 3.24; H7 -2.69 0.39 3.01; C8 -0.83 1.62 3.12; H9 -1.16 2.59 2.77; C10 0.49 1.28 3.52; H11 1.33 1.98 3.54; C12 0.19 -2.06 1.38; O13 -0.08 -3.29 1.61; C14 -1.83 -0.64 0.76; O15 -3.05 -0.94 1.22; C16 0.17 3.14 0.36; O17 0.07 4.55 0.58; N18 2.33 0.65 1.28; H19 2.61 1.08 2.17; H20 3.00 -0.12 1.13; Ta(s) -0.91 -1.04 -1.26; Ta(s) -1.37 2.16 -0.84; N(s) 0.13 0.76 -0.77; Ta(s) 1.90 1.96 -0.35; N(s) 0.69 -1.81 0.05; Ta(s) 0.07 -3.81 -0.52; Ta(s) -3.61 -0.04 -0.52; Ta(s) 1.22 4.58 -1.23; Ta(s) -1.55 5.52 -0.52"}}, "notes": ["Whatever has over nine atoms other than H is in a wider cell than the rest. Each energy is taken against its own cell's clean slab.", "Another path has a saddle in rev-vdW-DF2, at +0.69 eV from this top."], "run_times": ["a search for a fragment's poses with the learned potential PET-MAD (188 atoms): 1,954 s on 16 vCPUs (AMD EPYC).", "a search for a step's saddles with the learned potential PET-MAD (188 atoms): 2,265 s on 16 vCPUs (AMD EPYC).", "rev-vdW-DF2 search for a saddle and its ends in our DFT code, with the learned potential PET-MAD choosing the steps, 2 runs (188 atoms): 5,954 to 17,914 s each on 16 vCPUs (Intel Xeon).", "rev-vdW-DF2 relaxation of a slab in our DFT code (168 atoms): 202 s on 16 vCPUs (Intel Xeon).", "a run of our DFT code that needed more memory, 2 runs (168 to 188 atoms): 312 to 390 s each on 16 vCPUs (AMD EPYC).", "rev-vdW-DF2 single point on a slab in our DFT code, with a search for lower electronic states, 2 runs (168 to 188 atoms): 890 to 1,042 s each on 32 vCPUs (AMD EPYC, Intel Xeon).", "r²SCAN+rVV10 single point on a slab in our DFT code, with a search for lower electronic states, 2 runs (168 to 188 atoms): 508 to 1,000 s each on 16 vCPUs (AMD EPYC, Intel Xeon).", "optB88-vdW single point on a slab in our DFT code, with a search for lower electronic states, 2 runs (168 to 188 atoms): 295 to 496 s each on 16 vCPUs (AMD EPYC, Intel Xeon).", "RPBE single point on a slab in our DFT code, with a search for lower electronic states, 2 runs (168 to 188 atoms): 431 to 528 s each on 16 vCPUs (Intel Xeon).", "rev-vdW-DF2 single point on a slab in our DFT code, with a search for lower electronic states (168 atoms): 192 s on 16 vCPUs (AMD EPYC).", "searches for saddles and their ends with a learned potential, and not DFT (188 atoms): 44 s on one shared H100.", "rev-vdW-DF2 force constants of an adsorbate by finite differences in our DFT code, 4 runs (188 atoms): 2,688 to 10,702 s each on 16 vCPUs (AMD EPYC, Intel Xeon)."]}